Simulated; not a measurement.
{"molecule": "NiH(acac)", "what": "The cross section and rate for the ionisation of (acetylacetonato)hydridonickel by electrons, with its polarisability, in the gas", "formula": "C5H8NiO2", "ligands": {"acac": "acetylacetonato"}, "about": "Each species is calculated as one molecule in vacuum, in its lowest form found. Molecules are chosen to fill series, and some have never been made.", "series": ["The ions of MH(acac), in the gas", "The ions of Ni(acac)X, in the gas", "The ions of NiHX, in the gas", "The ions of NiH₂₋ₙ(acac)ₙ, in the gas"], "method": {"structure": "The lowest form found of the neutral, a triplet, from starts that the learned potential OrbMol-v2 proposed. It was relaxed in ωB97X-D3(BJ), in PySCF.", "cross_section": "The binary-encounter-Bethe (BEB) model of Kim and Rudd (Phys. Rev. A 50, 3954), a formula with no fitted constant, on the binding and kinetic energies of Hartree–Fock orbitals from PySCF 2.15.1. Those are in def2-TZVP. The level with the largest share (97%) of the orbital that ωB97X-D3(BJ)'s ion lacks is moved to ωB97M-V's vertical ionisation energy, as is any that lies above that, and the others keep Hartree–Fock's energies, which are often too deep. The rates depend strongly on those levels, so they're rougher than the peak. It's the total over all the ions that a collision gives, but leaves out excitation followed by autoionisation. Orbitals of like energies are listed together. Atoms beyond Ne have that basis uncontracted, and SBKJC core potentials, after Huo and Kim (Chem. Phys. Lett. 319, 576). Ionisation from those cores is left out.", "on_G₀W₀'s_levels": "The same sum, on ωB97X-D3(BJ)'s orbitals in that basis, with their binding energies from PySCF's G₀W₀ (density-fitted, by analytic continuation), and with no level moved. Each estimates a band of the photoelectron spectrum, without spin–orbit coupling, though beyond about 20 eV a real band often breaks up into satellites. Levels that DFT puts deeper than 40 eV only keep DFT's energies, and are marked so. A level's make-up is Löwdin's, in the free atoms' orbitals. Each spin has levels of its own, which only roughly stand for the ion's multiplets.", "dipole_and_polarisability": "ωB97M-V without its VV10 term, in PySCF, with all electrons in x2c-TZVPPall and diffuse functions. The polarisability is the electronic part alone, from the dipole in small static fields."}, "checks_against_measurements": ["On 1 measured peak cross section of a transition metal's compound, BEB on Hartree–Fock's levels is off by 0.30 Å² (2.0%), but that is too few to judge. BEB on G₀W₀'s levels is off by 9.7%.", "The rates, and the cross sections away from the peak, aren't checked.", "On 23 measured first photoelectron bands of transition metals' compounds (mostly closed shells), G₀W₀ is off by a mean of 0.25 eV (2.6%) and at most 0.7 eV, which passes the limit of 5% that was set beforehand. Their deeper levels aren't checked.", "On 16 measured polarisabilities (of hydrides, halides, three metallocenes and OsO4), ωB97M-V is off by a mean of 0.31 Å³ (3.6%), which passes the limit of 6% that was set beforehand, as do its trends. It had no case like this one, so this counts as unchecked."], "doubts": ["Some of these results are doubtful; see the notes after them."], "vertical_ionisation_energy_eV": {"ωB97M-V": 8.81, "PBE0-D3(BJ)": 8.63, "r²SCAN-D4": 8.42, "B2GP-PLYP-D3(BJ)": 8.91}, "Hartree–Fock_orbitals_[binding_eV,kinetic_eV,electrons]": [[9.4, 38.2, 2, "moved to the ionisation energy"], [10.1, 25.7, 1], [10.8, 27.5, 1], [11.6, 71.5, 1], [12.0, 63.2, 1], [13.2, 64.2, 2], [13.7, 65.4, 1], [13.9, 55.9, 1], [14.5, 42.0, 1], [14.5, 51.6, 1], [15.0, 37.5, 2], [15.3, 98.7, 1], [15.5, 33.1, 1], [15.5, 43.1, 1], [15.6, 38.6, 1], [16.1, 87.0, 1], [16.2, 149.6, 1], [16.3, 35.7, 1], [16.6, 48.0, 2], [16.6, 191.9, 1], [16.8, 149.7, 1], [16.9, 39.4, 1], [17.0, 49.4, 1], [17.8, 116.4, 2], [18.2, 209.7, 1], [18.5, 57.0, 1], [18.8, 224.7, 1], [18.9, 59.4, 1], [19.1, 163.7, 1], [19.9, 192.5, 1], [20.5, 57.5, 1], [20.9, 158.7, 1], [21.1, 118.4, 1], [22.2, 47.5, 1], [22.4, 68.7, 1], [26.3, 37.7, 2], [27.8, 40.6, 2], [29.2, 44.8, 2], [37.7, 70.1, 4], [85.6, 125.7, 3], [92.7, 127.5, 3], [132.2, 66.2, 1], [138.2, 66.9, 1], [306.9, 435.9, 10], [559.3, 794.4, 4]], "BEB_cross_section_Å²": {"10 eV": 0.192, "12 eV": 0.741, "15 eV": 1.86, "20 eV": 4.74, "30 eV": 9.61, "50 eV": 14.3, "70 eV": 15.8, "100 eV": 16.0, "200 eV": 13.6, "500 eV": 8.55, "1000 eV": 5.36}, "its_peak": {"eV": 88, "Å²": 16.0}, "BEB_rate_coefficient_for_Maxwellian_electrons_m³_per_s": {"kT = 2 eV": {"value": 3.9e-16, "with_the_methods'_highest_and_lowest_ionisation_energies": [3.7e-16, 4.5e-16]}, "kT = 3 eV": {"value": 2.9e-15, "with_the_methods'_highest_and_lowest_ionisation_energies": [2.8e-15, 3.1e-15]}, "kT = 5 eV": {"value": 1.8e-14, "with_the_methods'_highest_and_lowest_ionisation_energies": [1.8e-14, 1.9e-14]}, "kT = 10 eV": {"value": 9.8e-14, "with_the_methods'_highest_and_lowest_ionisation_energies": [9.7e-14, 1e-13]}}, "on_G₀W₀'s_levels": {"G₀W₀_levels_[binding_eV,kinetic_eV,electrons,make-up]": [[9.0, 52.4, 1, "45% C 2p, 30% O 2p"], [9.1, 43.5, 1, "60% C 2p, 33% O 2p"], [9.7, 42.6, 1, "50% H 1s"], [9.7, 98.9, 1, "62% O 2p, 20% C 2p"], [10.1, 104.5, 1, "41% Ni 3d, 39% H 1s"], [10.2, 107.1, 1, "48% O 2p, 26% Ni 3d"], [10.5, 221.0, 1, "88% Ni 3d"], [10.7, 102.2, 1, "47% O 2p, 26% Ni 3d"], [10.8, 169.1, 1, "60% Ni 3d, 21% O 2p"], [11.2, 103.2, 1, "57% O 2p, 21% Ni 3d"], [11.7, 159.8, 1, "52% Ni 3d, 28% O 2p"], [11.8, 222.2, 1, "86% Ni 3d"], [12.1, 143.1, 1, "54% Ni 3d, 20% O 2p"], [12.7, 159.6, 1, "58% Ni 3d"], [12.8, 75.6, 1, "46% O 2p, 24% C 2p"], [12.9, 122.3, 1, "38% C 2p, 37% Ni 3d"], [13.2, 101.5, 1, "32% Ni 3d, 28% C 2p"], [13.2, 123.1, 1, "42% Ni 3d, 23% O 2p"], [13.4, 41.6, 1, "42% C 2p, 32% O 2p"], [14.0, 37.4, 1, "56% C 2p, 31% H 1s"], [14.0, 111.2, 2, "37% Ni 3d, 29% C 2p"], [14.3, 108.8, 1, "36% Ni 3d, 33% C 2p"], [14.4, 44.6, 2, "50% C 2p, 26% H 1s"], [14.5, 33.4, 1, "55% C 2p, 32% H 1s"], [14.9, 46.6, 2, "50% C 2p, 36% O 2p"], [15.2, 32.7, 1, "56% C 2p, 22% H 1s"], [15.2, 36.8, 1, "54% C 2p, 20% H 1s"], [15.5, 32.3, 1, "60% C 2p, 22% O 2p"], [15.5, 40.0, 1, "56% C 2p, 24% O 2p"], [16.5, 39.0, 2, "54% C 2p"], [16.8, 53.4, 1, "44% O 2p, 38% C 2p"], [17.1, 71.4, 1, "40% O 2p, 35% C 2p"], [18.1, 56.0, 2, "44% O 2p"], [19.6, 48.6, 2, "38% C 2p, 27% C 2s"], [22.9, 38.6, 2, "44% C 2s, 30% C 2p"], [24.2, 41.4, 2, "48% C 2s, 22% C 2p"], [24.9, 45.7, 2, "54% C 2s, 22% C 2p"], [31.8, 70.8, 4, "58% O 2s"], [73.9, 125.3, 3, "100% Ni 3p", "DFT's"], [76.7, 126.5, 3, "100% Ni 3p", "DFT's"], [115.0, 66.0, 1, "99% Ni 3s", "DFT's"], [117.5, 66.4, 1, "99% Ni 3s", "DFT's"], [280.7, 435.5, 10, "99% C 1s", "DFT's"], [523.2, 793.8, 4, "100% O 1s", "DFT's"]], "BEB_cross_section_Å²": {"10 eV": 0.151, "12 eV": 0.802, "15 eV": 2.24, "20 eV": 5.8, "30 eV": 11.4, "50 eV": 16.7, "70 eV": 18.3, "100 eV": 18.6, "200 eV": 16.0, "500 eV": 10.1, "1000 eV": 6.34}, "its_peak": {"eV": 90, "Å²": 18.7}, "BEB_rate_coefficient_for_Maxwellian_electrons_m³_per_s": {"kT = 2 eV": 4.3e-16, "kT = 3 eV": 3.3e-15, "kT = 5 eV": 2.2e-14, "kT = 10 eV": 1.2e-13}, "agreement": "Its first level, at 8.95 eV, is 2% above ωB97M-V's vertical ionisation energy. Its peak is 17% above that on Hartree–Fock's levels, and its rate at kT = 3 eV is 17% above theirs."}, "in_ωB97M-V": {"dipole_moment_D": 3.74, "mean_polarisability_Å³": 14.8}, "atoms_in_ωB97X-D3(BJ)_Å": "Ni 0.000 0.000 0.000; H -0.283 1.492 0.222; C 1.017 -2.799 2.941; C 1.100 -1.974 1.681; O 0.087 -1.233 1.451; C 2.237 -2.075 0.857; C 2.401 -1.423 -0.378; C 3.634 -1.692 -1.206; O 1.571 -0.603 -0.896; H 0.891 -2.122 3.800; H 1.904 -3.426 3.095; H 0.120 -3.434 2.893; H 3.030 -2.751 1.177; H 4.158 -0.740 -1.381; H 3.325 -2.080 -2.188; H 4.317 -2.405 -0.727", "notes_on_the_results": {"doubts": ["In ωB97M-V, NiH(acac)⁺ at the neutral's structure is a mixture of spins (⟨S²⟩ is 1.67, against 0.75 for a pure doublet), and no energy is corrected for that."]}, "run_times": ["ωB97X-D3(BJ) relaxations of a neutral species, with its vibrations, and its single points in four functionals and with spin–orbit coupling, and its ions at that structure, its Hartree–Fock orbitals and its dipole in small fields, in PySCF (16 atoms): 2,225 s on 8 vCPUs (Intel Xeon).", "ωB97X-D3(BJ) single points of a neutral and its cation, with the neutral's Hartree–Fock orbitals and G0W0 levels, in PySCF (16 atoms): 342 s on 8 vCPUs (AMD EPYC)."]}